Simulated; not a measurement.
{"formula": "Sr4OI6", "space_group": "P6_3mc", "property": "orbital make-up of the electronic states", "method": {"name": "r²SCAN+rVV10, with Löwdin's projections of the states", "program": "our DFT code", "known_error": "In our tests on 61 crystals, our DFT code and VASP agreed within 0.05 eV on a centre and 1 point on a share nine times in ten, but another choice of orbitals often changes a share by 10 to 60% of itself, and typically moves a centre by 0.1 eV, or by 0.3 for an early metal's d and 0.7 for a metal's p."}, "notes": ["Our DFT code projects the states on free atoms' orbitals, made orthogonal by Löwdin's method, and our own script averages over energy, so counts and shares are approximate.", "A shell's centre is the mean energy of the middle 80% of its filled states, over all its element's atoms, and its marks are the means around their 10% and 90% points. Its count includes its share of the bonds, so a formally empty shell has one too.", "What a shell has below the lowest energy that is counted, as in the 2s bands of N, O and F, is left out, so its count can be short.", "Energies are from the valence-band top, and states are counted down to −12 eV. A shell may have gaps between its marks, so its centre is a mean and needn't be a level. Weight in a distant band can pull a mark far out, and the centre too.", "The shares of the highest filled and the lowest empty state are means over any states that are degenerate with them. Those within 0.3 eV can differ, since a flatter band nearby can outweigh that state.", "The rest of the states lies in shells that aren't named, such as most elements' outer s, or in no orbital, as between the atoms. At the lowest empty state it is so large that the named shells are a poor description. Most metals' empty p shells aren't projected on, so their neighbours' counts and shares take in part of that weight.", "The empty d shell of Sr is projected on for the shares, and not for the counts.", "The d shell of Sr is wide enough to take in part of the neighbours' states, so its weight in the filled states can be too high.", "These states are calculated without spin–orbit coupling, which would split I 5p.", "The remaining notes are on the crystal's structure and ground state.", "The gap of a halide in r²SCAN+rVV10 is typically 25 to 35% too narrow, by our tests.", "With spin–orbit coupling a gap in r²SCAN+rVV10 is usually too narrow, so it needn't be nearer the real one than the gap without."], "caution": "The crystal's structure or ground state is in some doubt; see the notes after the results.", "values": {"filled_shells": {"O 2p": {"electrons_per_atom": 5.4, "centre_eV": -1.19, "lower_mark_eV": -2.0, "upper_mark_eV": -0.7}, "I 5p": {"electrons_per_atom": 5.7, "centre_eV": -1.48, "lower_mark_eV": -2.8, "upper_mark_eV": -0.4}}, "shares_within_0.3_eV_of_the_valence_band_top_percent": {"I 5p": 93, "Sr 4d": 3, "O 2p": 3, "the rest": 1}, "shares_within_0.3_eV_of_the_conduction_band_bottom_percent": {"Sr 4d": 61, "I 5p": 4, "O 2p": 1, "the rest": 33}, "shares_of_the_highest_filled_state_percent": {"I 5p": 95, "Sr 4d": 5}, "shares_of_the_lowest_empty_state_percent": {"Sr 4d": 43, "I 5p": 4, "the rest": 52}}, "structure": {"cell": {"a": 10.465, "c": 8.068}, "sites": [["Sr", "2b", "1/3", "2/3", 0], ["Sr", "6c", 0.2061, 0.7939, 0.3881], ["O", "2b", "1/3", "2/3", 0.2952], ["I", "6c", 0.1342, 0.8658, 0.01], ["I", "6c", 0.4649, 0.5351, 0.6948]], "relaxed_in": "r²SCAN+rVV10", "starting_structure": "a measured one from the Crystallography Open Database"}, "ground_state": {"method": "r²SCAN+rVV10", "program": "our DFT code", "energy_above_hull_meV_per_atom": 0, "magnetic_order": "none"}, "notes_on_the_results": {"notes": ["The remaining notes are on the crystal's structure and ground state.", "The ground state's band edges weren't searched for again with spin–orbit coupling, so its gap with that may be too wide."]}, "run_times": {"this_property": ["Our DFT code, r²SCAN+rVV10 single point with density of states, 2 runs (22 atoms, 3×3×3 k-mesh, 252-point k-mesh for the density of states): 88 to 95 s each on 16 vCPUs (AMD EPYC).", "Of these, the runs added for the analysis of the shells (methods run: r²SCAN+rVV10) used 25 vCPU-minutes.", "Of these, the runs added for the analysis of the band edges (methods run: r²SCAN+rVV10) used 23 vCPU-minutes.", "A calculation may also rest on runs that weren't added for it."]}}